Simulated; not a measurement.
{"formula": "Mg2CoRuAs2", "space_group": "Ibam", "property": "magnetic moments under pressure", "method": {"name": "r²SCAN, from cells of slightly less and more volume with the shape and atoms relaxed, at 0 K", "program": "dft", "known_error": "In our tests of r²SCAN on three strongly magnetic metals, the net moment's fall with pressure was within 12% of the measured one in two of them, but three times too small in YFe₂, and in 29 crystals whose d ln m/d ln V was 1 or more, another meta-GGA found no magnetic order in half, and typically differed by a factor of two in the rest."}, "notes": ["The remaining notes are on the crystal's structure and ground state.", "r²SCAN puts the magnetic metals Cr, Fe and Co too low in energy beside many of their compounds, so one that has been made can seem unstable, most of all where that element is among its competing phases.", "r²SCAN can give a metal moments that are too large, or that the real one lacks, and can choose the wrong order."], "values": {"log_moment_slope_with_log_volume": 2.47, "hydrostatic_bulk_modulus_GPa": 108}, "structure": {"cell": {"a": 5.633, "b": 11.927, "c": 5.769}, "sites": [["Mg", "8j", 0.2485, 0.1568, 0], ["Co", "4a", 0, 0, 0.25], ["Ru", "4b", 0.5, 0, 0.25], ["As", "8j", 0.2369, 0.8835, 0]], "relaxed_in": "r²SCAN", "starting_structure": "a calculated one from the Alexandria database"}, "ground_state": {"method": "r²SCAN", "program": "dft", "energy_above_hull_meV_per_atom": 115, "magnetic_order": "antiferromagnetic"}, "notes_on_the_results": {"notes": ["With 2% less and more volume (steps of 0.02 in ln V), and the shape and atoms relaxed, in the same magnetic order, the pressure changes by +2.26 and −2.05 GPa, which is a bulk modulus of 108 GPa. Each 1% of volume changes a by 0.31%, b by 0.34% and c by 0.35%.", "The integral of the spin density's size, which is 0.18 μB per atom, changes by −4.89% when squeezed and by +4.98% when stretched, so d ln m/d ln V is 2.47."]}, "run_times": {"this_property": ["r²SCAN relaxation in a fixed cell, 7 runs (24 atoms, 240 k-points, spin-polarised): from 49 s (2 steps) to 4.5 min (5 steps) on 16 vCPUs, summing to 17 min."]}}